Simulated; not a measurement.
{"formula": "MoNi5Pt6", "space_group": "Immm", "property": "magnetocrystalline anisotropy and orbital moments", "method": {"name": "r²SCAN with spin–orbit coupling, in the projected form, by second variation, summed by tetrahedra", "program": "dft", "known_error": "On 20 ferromagnetic metals in our tests, given their measured structures and orders, it had the measured easy direction for 16 and the anisotropy constant within a factor of two for 10, but another order can reverse its sign. r²SCAN has no unique form for spins that can tilt. On 60 random magnets with small cells, in the DFT code but with smearing, older PAW data and coarser k-meshes, the spin–orbit part in its multicollinear form, which we trust less, differed from the projected form's by a median of 21%, and had the other sign for 6. In the projected form, second variation came within 10% of self-consistent runs for 56 of the 58 of those that had both."}, "notes": ["The anisotropy is for 0 K, and includes the dipolar energy. We haven't tested the orbital moments against measurements.", "The remaining notes are on the crystal's structure and ground state.", "r²SCAN can give a metal moments that are too large, or that the real one lacks, and can choose the wrong order."], "caution": "Some of these results are doubtful; see the notes after them.", "structure": {"cell": {"a": 3.824, "b": 7.294, "c": 11.552}, "sites": [["Mo", "2a", 0, 0, 0], ["Ni", "2d", 0.5, 0, 0.5], ["Ni", "4i", 0, 0, 0.3314], ["Ni", "4j", 0.5, 0, 0.1587], ["Pt", "4h", 0, 0.2436, 0.5], ["Pt", "8l", 0, 0.2531, 0.1681]], "relaxed_in": "r²SCAN", "starting_structure": "a calculated one from the Alexandria database"}, "values": {"anisotropy_constant_MJ_per_m3": 0.085, "anisotropy_energy_meV_per_magnetic_atom": 0.028, "hard_axis": "b", "direction_is_clear_of_the_k_point_error": false, "spin_magnetisation_T": 0.15, "orbital_moments_μB": {"spins along c": {"Mo": -0.008, "Ni1": 0.032, "Ni2": 0.014, "Ni3": 0.002, "Pt1": 0.011, "Pt2": 0.04}, "spins along a": {"Mo": -0.004, "Ni1": 0.048, "Ni2": 0.026, "Ni3": 0.004, "Pt1": 0.029, "Pt2": 0.023}}}, "ground_state": {"method": "r²SCAN", "program": "dft", "energy_above_hull_meV_per_atom": 6, "magnetic_order": "ferrimagnetic"}, "notes_on_the_results": {"notes": ["In the calculated order, spins are opposed in all of the Ni1–Ni2 pairs at 2.73 Å and in none of the Ni1–Ni1 pairs at 3.82 Å. An element's sites are numbered as they come in the structure. The real crystal's pattern can be another.", "Spin–orbit coupling is added to the collinear state by second variation. In r²SCAN the spin moments within atomic spheres are Mo −0.10, Ni1 −0.97, Ni2 0.95, Ni3 0.40, Pt1 0.10, Pt2 0.11 μB. The magnetic atoms are taken to be those of Ni1 and Ni2.", "The easiest direction comes out as c. Spins along a cost 0.028 meV per magnetic atom more, and along b, the hardest, 1.337. The barrier between the first two is K = 0.085 MJ/m³, to within about 0.071 from the k-points and how they are summed. K is too near its error, so which direction is easier isn't settled.", "In meV per magnetic atom, the energy along a less that along c is made of +0.067 from spin–orbit coupling in second variation with smearing, −0.036 from removing the smearing and −0.003 from the dipolar fields between the atoms (without a sample's shape). Half the change in each element's spin–orbit energy is Mo −0.018, Ni −0.150, Pt +0.156. That splits what two elements cause together equally between them, and would add up to the first part if second order were exact. Here the shares add up to −0.013, which is far from it, so they are at best a rough guide to which element causes the anisotropy.", "Orbital moments are means over a site's atoms, projected on orthogonalised (Löwdin) atomic orbitals, in second variation, and positive where parallel to the atom's spin.", "The anisotropy field 2|K|/M would be 1.43 T and the hardness 2.19, but no field, magnetic hardness or energy product is given as a value, since K's sign isn't settled.", "The elements' parts nearly cancel, so second variation may be far off a self-consistent result.", "The dipolar part is summed over the spin density of the run without spin–orbit coupling. It leaves out each atom's field on itself, taking an atom to be all the points that lie nearest to it. With touching spheres as the atoms, it would be −0.0030 meV per magnetic atom, in place of −0.0029.", "In its projected form, r²SCAN sees the spin density only along the direction that is being tested, so a tilt of the spins away from that direction has no exchange field.", "The finest k-mesh has 10,125 points. The directions' energies are summed on it by tetrahedra, which have no smearing but converge more slowly with the k-mesh. The density, the spin and orbital moments and the elements' shares have a Gaussian smearing of 0.1 eV. The PAW data and the cutoff, of 627 eV, are the defaults of the DFT code."]}, "run_times": {"this_property": ["r²SCAN single point (12 atoms, 375 k-points, spin-polarised): 42 s on 8 vCPUs (Intel Xeon).", "NumPy and SciPy, dipolar sum over the spin density: 6 s on 8 vCPUs (Intel Xeon).", "r²SCAN single point with force-theorem magnetic anisotropy, continued from the converged state, 2 runs (12 atoms, 375 k-points, spin-polarised): 5.4 min (3,000-point k-mesh for the non-self-consistent bands) and 13 min (10,125-point k-mesh for the non-self-consistent bands) on 8 vCPUs (Intel Xeon).", "Together these used 2.6 vCPU-hours."]}}